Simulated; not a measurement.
{"formula": "MnFe2SnN", "space_group": "P4/mmm", "property": "Mössbauer parameters", "of": {"nucleus": "119Sn"}, "method": {"name": "r²SCAN", "program": "dft", "known_error": "In our tests its isomer shifts missed 27 measured ones by 0.12 mm/s on average, and its splittings were typically a quarter off, and too large for tin(II)."}, "notes": ["The parameters are for atoms at rest. Velocities are for the γ ray of 23.87 keV. The splitting has the sign of eQVzz, for the excited level's tabulated quadrupole moment Q of −132 mb (Stone, IAEA, INDC(NDS)-0833, 2021).", "The hyperfine field rests on the calculated magnetic order, leaves out its orbital and dipolar parts, and isn't given as a value. At Sb in Pd₂MnSb it was 15% too large (Phys. Rev. C 13, OSTI 7362589).", "The isomer shift is against CaSnO₃ or SnO₂, from the density at the nucleus by a straight line that is fitted to the measured shifts of 27 sites. How well it ranks similar crystals hasn't been tested.", "Spin–orbit coupling is left out, which can move the gradients at and beside Sn. In our tests it moved some heavy elements' by next to nothing, and Bi's in Bi₂Se₃ by over half.", "The gradients are those of the magnetic state, whose order, uneven filling of the orbitals or slight distortion can give a site a gradient or an asymmetry that the structure's symmetry forbids.", "The remaining notes are on the crystal's structure and ground state.", "r²SCAN can give a metal moments that are too large, or that the real one lacks, and can choose the wrong order.", "r²SCAN puts the magnetic metals Cr, Fe and Co too low in energy beside many of their compounds, so this crystal's energy above the hull may be too high."], "structure": {"cell": {"a": 3.923, "c": 4.122}, "sites": [["Mn", "1a", 0, 0, 0], ["Fe", "2e", 0, 0.5, 0.5], ["Sn", "1c", 0.5, 0.5, 0], ["N", "1b", 0, 0, 0.5]], "relaxed_in": "r²SCAN", "starting_structure": "a calculated one from the Alexandria database"}, "values": {"sites": {"Sn": {"isomer_shift_mm_per_s": 1.72, "quadrupole_splitting_mm_per_s": -0.47, "Vzz_1e21_V_per_m2": 5.68, "asymmetry": 0, "Vzz_axis": "along c", "contact_hyperfine_field_T": null}}}, "ground_state": {"method": "r²SCAN", "program": "dft", "energy_above_hull_meV_per_atom": 165, "magnetic_order": "ferrimagnetic"}, "notes_on_the_results": {"notes": ["At Sn the calculation gives a contact hyperfine field of +61.8 T, counted as positive along the crystal's net spin moment.", "By Löwdin's projections, Sn's valence shell holds 1.54 s and 3.30 p electrons, of which the p orbital along the axis of Vzz holds 1.07 electrons, and the two across it 1.12 each on average. These counts move charge from anions to cations, so they compare only between sites with like neighbours, and to about 0.03 electron. In our tests an imbalance of under 0.2 electron followed the gradient poorly. In a few test crystals an s electron was worth about +3.6 mm/s of shift, and a p electron −0.4."]}, "run_times": {"this_property": ["r²SCAN single point with electric field gradients, 2 runs (5 atoms, spin-polarised): 76 s (2,816 k-points) and 3.4 min (6,300 k-points) on 16 vCPUs (AMD EPYC).", "r²SCAN single point with electric field gradients, with its SCF unconverged, 2 runs (5 atoms, 2,816 k-points, spin-polarised): 4.0 to 11 min each on 4 vCPUs (AMD EPYC).", "r²SCAN single point (5 atoms, 1,296 k-points, spin-polarised): 3.8 min on 4 vCPUs (AMD EPYC).", "Together these used 2.5 vCPU-hours."]}}